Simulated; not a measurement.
{"series": "Permittivity and gap: a (110) superlattice of perovskite SrTiO₃ and BaZrO₃, stress-free", "what_changes": "the number of planes of each", "about": "These values are gathered from the members' own records, and the series may have further members that aren't given here. A pair of members is compared in the methods that have both. The methods disagree on it if two put it in opposite orders, each by more than any stated margin, and it's otherwise too close to tell if one is within that margin. Signs are counted likewise. A percentage is null where the mean size is within the margin. Agreement between methods doesn't show that they're right.", "quantities": [{"quantity": "1000 over the mean static permittivity", "methods_and_checks": [{"for": ["SrTiO₃ alone"], "about": "DFT in VASP at 0 K, in small ordered cells, from structures that the learned potential PET-MAD proposed. Each functional has its own relaxations. A ferroelectric cell's permittivity is that of one frozen domain. So a dopant or strain that makes it more polar can lower it here, and yet raise it at room temperature, by bringing the Curie point nearer. No such permittivity has a check against measurements. Of the checks against measurements that bear on such cells, r²SCAN+rVV10 passed 2 and missed 2, as the members' records say. Undoped SrTiO₃ is slightly ferroelectric here in r²SCAN+rVV10 and PBEsol, but not in the LDA, so a change that undoes this can raise its permittivity. The real crystal isn't polar even when cold, because of its ions' quantum motion, which is left out here."}, {"for": ["3 and 1", "1 and 1", "2 and 2"], "about": "DFT in VASP at 0 K, in small ordered cells, from structures that the learned potential PET-MAD proposed. Each functional has its own relaxations. A ferroelectric cell's permittivity is that of one frozen domain. So a dopant or strain that makes it more polar can lower it here, and yet raise it at room temperature, by bringing the Curie point nearer. No such permittivity has a check against measurements. Of the checks against measurements that bear on such cells, r²SCAN+rVV10 passed 2 and missed 2, as the members' records say. None was of a superlattice. Undoped SrTiO₃ is slightly ferroelectric here in r²SCAN+rVV10 and PBEsol, but not in the LDA, so a change that undoes this can raise its permittivity. The real crystal isn't polar even when cold, because of its ions' quantum motion, which is left out here."}], "members": [{"member": "SrTiO₃ alone", "note": "By formal charges, its ions' shifts give a polarisation in µC/cm² of 8.6 in r²SCAN+rVV10, 13.5 in PBEsol and 0 in the LDA. Its own record lists a doubt.", "r²SCAN+rVV10": 1.5, "PBEsol": 3.1, "LDA": 1.5}, {"member": "3 and 1", "note": "By formal charges, its ions' shifts give a polarisation in µC/cm² of 19.5 in r²SCAN+rVV10, 20.5 in PBEsol and 16.6 in the LDA. Its own record lists a doubt.", "r²SCAN+rVV10": 10.8, "PBEsol": 7.2, "LDA": 9.4}, {"member": "1 and 1", "note": "By formal charges, its ions' shifts give a polarisation in µC/cm² of 20.6 in r²SCAN+rVV10, 23.6 in PBEsol and 22.9 in the LDA. Its own record lists a doubt.", "r²SCAN+rVV10": 20.1, "PBEsol": 19.0, "LDA": 21.3}, {"member": "2 and 2", "note": "By formal charges, its ions' shifts give a polarisation in µC/cm² of 18.1 in r²SCAN+rVV10, 18.8 in PBEsol and 16.8 in the LDA. Its own record lists a doubt.", "r²SCAN+rVV10": 16.6, "PBEsol": 13.7, "LDA": 14.4}], "agreement": {"margin": 0.4, "all methods": {"on_each_member's_sign": {"agree": 4, "disagree": 0}, "on_each_pair's_order": {"agree": 6, "disagree": 0}}, "PBEsol against r²SCAN+rVV10": {"on_each_member's_sign": {"agree": 4, "disagree": 0}, "on_each_pair's_order": {"agree": 6, "disagree": 0}, "mean_difference": -1.5, "mean_absolute_difference_as_percent_of_the_mean_size": 18.8, "mean_absolute_difference_in_changes_between_members_as_percent_of_their_mean_size": 28.2}, "LDA against r²SCAN+rVV10": {"on_each_member's_sign": {"agree": 4, "disagree": 0}, "on_each_pair's_order": {"agree": 6, "disagree": 0}, "mean_difference": -0.6, "mean_absolute_difference_as_percent_of_the_mean_size": 9.8, "mean_absolute_difference_in_changes_between_members_as_percent_of_their_mean_size": 18.8}}}, {"quantity": "the gap, in eV", "methods_and_checks": [{"for": ["SrTiO₃ alone"], "about": "DFT in VASP at 0 K, in small ordered cells, from structures that the learned potential PET-MAD proposed. Each functional has its own relaxations, but for the hybrids and any G₀W₀, which are on the r²SCAN+rVV10 structures. Of the checks against measurements that bear on such cells, HSE06 passed 1 and missed none, as the members' records say."}, {"for": ["3 and 1", "1 and 1", "2 and 2"], "about": "DFT in VASP at 0 K, in small ordered cells, from structures that the learned potential PET-MAD proposed. Each functional has its own relaxations, but for the hybrids and any G₀W₀, which are on the r²SCAN+rVV10 structures. Of the checks against measurements that bear on such cells, HSE06 passed 1 and missed none, as the members' records say. None was of a superlattice."}], "members": [{"member": "SrTiO₃ alone", "note": "Its own record lists a doubt.", "r²SCAN+rVV10": 2.38, "PBEsol": 2.12, "LDA": 1.98, "HSE06": 3.49, "dielectric-dependent hybrid": 3.42}, {"member": "3 and 1", "note": "Its own record lists a doubt.", "r²SCAN+rVV10": 2.59, "PBEsol": 2.2, "LDA": 2.21, "HSE06": 3.72, "dielectric-dependent hybrid": 3.81}, {"member": "1 and 1", "note": "Its own record lists a doubt.", "r²SCAN+rVV10": 2.91, "PBEsol": 2.46, "LDA": 2.45, "HSE06": 4.03, "dielectric-dependent hybrid": 4.24}, {"member": "2 and 2", "note": "Its own record lists a doubt.", "r²SCAN+rVV10": 2.83, "PBEsol": 2.42, "LDA": 2.44, "HSE06": 3.95, "dielectric-dependent hybrid": 4.15}], "agreement": {"margin": 0.02, "all methods": {"on_each_member's_sign": {"agree": 4, "disagree": 0}, "on_each_pair's_order": {"agree": 5, "disagree": 0, "too_close_to_tell": 1}}, "PBEsol against r²SCAN+rVV10": {"on_each_member's_sign": {"agree": 4, "disagree": 0}, "on_each_pair's_order": {"agree": 6, "disagree": 0}, "mean_difference": -0.377, "mean_absolute_difference_as_percent_of_the_mean_size": 14.1, "mean_absolute_difference_in_changes_between_members_as_percent_of_their_mean_size": 32.2}, "LDA against r²SCAN+rVV10": {"on_each_member's_sign": {"agree": 4, "disagree": 0}, "on_each_pair's_order": {"agree": 5, "disagree": 0, "too_close_to_tell": 1}, "mean_difference": -0.407, "mean_absolute_difference_as_percent_of_the_mean_size": 15.2, "mean_absolute_difference_in_changes_between_members_as_percent_of_their_mean_size": 13.7}, "HSE06 against r²SCAN+rVV10": {"on_each_member's_sign": {"agree": 4, "disagree": 0}, "on_each_pair's_order": {"agree": 6, "disagree": 0}, "mean_difference": 1.12, "mean_absolute_difference_as_percent_of_the_mean_size": 41.8, "mean_absolute_difference_in_changes_between_members_as_percent_of_their_mean_size": 3.3}, "dielectric-dependent hybrid against r²SCAN+rVV10": {"on_each_member's_sign": {"agree": 4, "disagree": 0}, "on_each_pair's_order": {"agree": 6, "disagree": 0}, "mean_difference": 1.23, "mean_absolute_difference_as_percent_of_the_mean_size": 45.8, "mean_absolute_difference_in_changes_between_members_as_percent_of_their_mean_size": 53.0}}}, {"quantity": "1000 over the static permittivity normal to the layers", "methods_and_checks": ["DFT in VASP at 0 K, in small ordered cells, from structures that the learned potential PET-MAD proposed. Each functional has its own relaxations. A ferroelectric cell's permittivity is that of one frozen domain. So a dopant or strain that makes it more polar can lower it here, and yet raise it at room temperature, by bringing the Curie point nearer. No such permittivity has a check against measurements. Of the checks against measurements that bear on such cells, r²SCAN+rVV10 passed 2 and missed 2, as the members' records say. None was of a superlattice. Undoped SrTiO₃ is slightly ferroelectric here in r²SCAN+rVV10 and PBEsol, but not in the LDA, so a change that undoes this can raise its permittivity. The real crystal isn't polar even when cold, because of its ions' quantum motion, which is left out here."], "members": [{"member": "3 and 1", "note": "By formal charges, its ions' shifts give a polarisation in µC/cm² of 19.5 in r²SCAN+rVV10, 20.5 in PBEsol and 16.6 in the LDA. Its own record lists a doubt.", "r²SCAN+rVV10": 10.6, "PBEsol": 9.9, "LDA": 11.9}, {"member": "1 and 1", "note": "By formal charges, its ions' shifts give a polarisation in µC/cm² of 20.6 in r²SCAN+rVV10, 23.6 in PBEsol and 22.9 in the LDA. Its own record lists a doubt.", "r²SCAN+rVV10": 16.7, "PBEsol": 15.9, "LDA": 18.0}, {"member": "2 and 2", "note": "By formal charges, its ions' shifts give a polarisation in µC/cm² of 18.1 in r²SCAN+rVV10, 18.8 in PBEsol and 16.8 in the LDA. Its own record lists a doubt.", "r²SCAN+rVV10": 16.7, "PBEsol": 14.9, "LDA": 17.6}], "agreement": {"margin": 0.4, "all methods": {"on_each_member's_sign": {"agree": 3, "disagree": 0}, "on_each_pair's_order": {"agree": 2, "disagree": 0, "too_close_to_tell": 1}}, "PBEsol against r²SCAN+rVV10": {"on_each_member's_sign": {"agree": 3, "disagree": 0}, "on_each_pair's_order": {"agree": 2, "disagree": 0, "too_close_to_tell": 1}, "mean_difference": -1.1, "mean_absolute_difference_as_percent_of_the_mean_size": 7.5, "mean_absolute_difference_in_changes_between_members_as_percent_of_their_mean_size": 18.0}, "LDA against r²SCAN+rVV10": {"on_each_member's_sign": {"agree": 3, "disagree": 0}, "on_each_pair's_order": {"agree": 2, "disagree": 0, "too_close_to_tell": 1}, "mean_difference": 1.17, "mean_absolute_difference_as_percent_of_the_mean_size": 8.0, "mean_absolute_difference_in_changes_between_members_as_percent_of_their_mean_size": 6.6}}}, {"quantity": "the permittivity between fields of ±1 MV/cm normal to the layers", "methods_and_checks": ["DFT in VASP at 0 K, in small ordered cells, from structures that the learned potential PET-MAD proposed. Each functional has its own relaxations. Of the checks against measurements that bear on such cells, r²SCAN+rVV10 passed none and missed 1, as the members' records say. None was of a superlattice."], "members": [{"member": "3 and 1", "note": "Its own record lists a doubt.", "r²SCAN+rVV10": 91.6, "PBEsol": 96.4, "LDA": 82.3}, {"member": "1 and 1", "note": "Its own record lists a doubt.", "r²SCAN+rVV10": 59.1, "PBEsol": 62.6, "LDA": 55.2}, {"member": "2 and 2", "note": "Its own record lists a doubt.", "r²SCAN+rVV10": 60.3, "PBEsol": 66.6, "LDA": 56.9}], "agreement": {"margin": 2.5, "all methods": {"on_each_member's_sign": {"agree": 3, "disagree": 0}, "on_each_pair's_order": {"agree": 2, "disagree": 0, "too_close_to_tell": 1}}, "PBEsol against r²SCAN+rVV10": {"on_each_member's_sign": {"agree": 3, "disagree": 0}, "on_each_pair's_order": {"agree": 2, "disagree": 0, "too_close_to_tell": 1}, "mean_difference": 4.87, "mean_absolute_difference_as_percent_of_the_mean_size": 6.9, "mean_absolute_difference_in_changes_between_members_as_percent_of_their_mean_size": 8.6}, "LDA against r²SCAN+rVV10": {"on_each_member's_sign": {"agree": 3, "disagree": 0}, "on_each_pair's_order": {"agree": 2, "disagree": 0, "too_close_to_tell": 1}, "mean_difference": -5.53, "mean_absolute_difference_as_percent_of_the_mean_size": 7.9, "mean_absolute_difference_in_changes_between_members_as_percent_of_their_mean_size": 18.2}}}]}